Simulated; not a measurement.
{"formula": "Sr2AlSbTe5", "space_group": "Cmc2_1", "property": "piezoelectric response", "method": {"name": "r²SCAN+rVV10, from the Berry phases and stresses of strained cells, the Born charges and the vibrations at Γ, at 0 K, with the response to a field in r²SCAN", "program": "dft", "known_error": "In our tests of r²SCAN on three crystals like wurtzite, d₃₃ was 2 to 20% from the measured one, and a soft crystal's coefficients, or those whose electrons' and atoms' parts largely cancel, can be much further off."}, "notes": ["The coefficients are the independent ones of one domain, in Voigt's notation, with x along a and y in the plane of a and b. e is for a held strain, and d for a free crystal. Both change sign in the inverted crystal.", "The values leave out spin–orbit coupling.", "The remaining notes are on the crystal's structure and ground state.", "The gap in r²SCAN+rVV10 is typically 20 to 30% too narrow, by our tests."], "caution": "Some of these results are doubtful; see the notes after them.", "structure": {"cell": {"a": 4.372, "b": 19.714, "c": 13.8}, "sites": [["Sr", "4a", 0, 0.1125, 0], ["Sr", "4a", 0, 0.1264, 0.3609], ["Al", "4a", 0, 0.4395, 0.2542], ["Sb", "4a", 0, 0.2086, 0.656], ["Te", "4a", 0, 0.0403, 0.646], ["Te", "4a", 0, 0.2843, 0.0069], ["Te", "4a", 0, 0.3129, 0.3184], ["Te", "4a", 0, 0.3545, 0.6786], ["Te", "4a", 0, 0.4952, 0.9157]], "relaxed_in": "r²SCAN+rVV10", "starting_structure": "a calculated one from the Alexandria database"}, "values": {"largest_longitudinal_e_C_per_m2": 0.6, "largest_longitudinal_d_pC_per_N": null, "largest_shear_d_pC_per_N": null, "size_of_hydrostatic_d_pC_per_N": 6.7, "largest_longitudinal_g_mV_m_per_N": null, "largest_thickness_coupling_k2_percent": 1.1, "largest_shear_thickness_coupling_k2_percent": null, "largest_clamped_film_e31f_C_per_m2": null, "largest_harvesting_figure_GPa": null, "e_C_per_m2": {"e15": 0.72, "e24": -0.04, "e31": 0.23, "e32": 0.66, "e33": -0.26}, "d_pC_per_N": null, "elastic_constants_GPa": {"C11": 75.2, "C12": 19.6, "C13": 28.8, "C22": 50.0, "C23": 30.4, "C33": 47.5, "C44": 14.9, "C55": 31.9, "C66": 19.2}}, "ground_state": {"method": "r²SCAN+rVV10", "program": "dft", "energy_above_hull_meV_per_atom": 20, "magnetic_order": "none"}, "notes_on_the_results": {"notes": ["Strain coefficients, for a free crystal, as calculated but too unsure to count: d₁₅ = 22.5, d₂₄ = −2.7, d₃₁ = 6.1, d₃₂ = 26.7 and d₃₃ = −26.1 pC/N.", "The longitudinal e is largest in size along (x, y, z) = (0.84, 0.00, 0.54), at +0.60 C/m². Of that, +0.23 comes from the electrons with the atoms held, and +0.37 from the atoms' shifts, to which the vibration at 47 cm⁻¹ (89% Te and 11% Sr, by kinetic energy) gives +0.44.", "A plate's most nearly longitudinal thickness vibration has a coupling k² of up to 1.1%, with the plate's normal along (x, y, z) = (0.82, 0.00, 0.57). Along it, the static permittivity with the cell held is 43.1, and the stiffness against stretching is 80 GPa. A shear thickness vibration's k² is too unsure to count as a result, since a small error in the forces would change it by more than a quarter.", "A clamped film's transverse coefficient e₃₁,f is too unsure to count as a result, since a small error in the forces would change it by more than a quarter.", "The strain coefficients d are too unsure to count one by one, since together they would change by more than a quarter with C₁₁, C₂₂, … C₆₆ each 1 GPa stiffer and the vibrations stiffer by their likely error. Most of that change comes from the vibrations, the lowest of which is at 21 cm⁻¹. So stiffened, the largest longitudinal d would be 15.3 pC/N, a plate's largest voltage coefficient g would be 71.0 mV m/N and the largest shear coefficient would be 24.1 pC/N. The hydrostatic coefficient, which is the polarisation that an equal pressure on all sides gives, is less sensitive, and is 6.7 pC/N in size. The least principal strain coefficient for a field along the polar axis is too unsure to count as a result, since a small error in the forces would change it by more than a quarter.", "Those oversensitive figures came out as follows: the shear k² 5.7%, e₃₁,f 0.83 C/m², e₃₁,f²/ε 3.1 GPa, the largest longitudinal d 26.1 pC/N, a plate's largest g 107.7 mV m/N, the largest shear coefficient 40.2 pC/N and the least principal strain coefficient −26.1 pC/N."]}, "run_times": {"this_property": ["r²SCAN+rVV10 finite-difference Γ-point phonons with their ground state (18 atoms, 24 k-points): 6.8 min on 16 vCPUs (Intel Xeon).", "r²SCAN DFPT permittivity and Born charges with their ground state (18 atoms, 24 k-points, 162-point k-mesh for the density and further k-points of its own for the field's response): 4.6 min on 16 vCPUs (Intel Xeon).", "r²SCAN+rVV10 single point with Berry-phase polarisation, 7 runs (18 atoms, 192 k-points): 30 to 89 s each on 16 vCPUs, summing to 5.9 min.", "Together these used 4.6 vCPU-hours."]}}